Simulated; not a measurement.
{"formula": "CuGaTe2", "space_group": "I-42d", "property": "point defect", "of": {"defect": "interstitial Te"}, "method": {"name": "r²SCAN+rVV10 supercell at one k-point, searched from several starting structures in PBEsol, corrected for its size, and set against HSE06's band edges", "program": "VASP 6.6.1, with our DFT code for the band edges and the permittivity, and pydefect 0.10.1 for the correction", "known_error": "This sort of defect wasn't checked systematically, but donors' levels deeper than 0.1 eV were 0.4 eV from measured ones on average, and anion vacancies' 0.6 eV; formation energies were 0.5 eV off for Schottky and Frenkel pairs, nearly all in halides, and a like calculation of neutral oxygen vacancies was 0.8 eV off."}, "notes": ["Charges from +2 to −2 were calculated, in a supercell of 48 atoms whose images lie 11.2 Å apart. There, at one mean-value k-point, away from Γ, VASP relaxed 19 defect structures with PBEsol, and then, with r²SCAN+rVV10, the best at each charge that the defect held. A relaxation stops, often at its first step in the second functional, once it is predicted to gain under 4 meV more in the first or 8 meV in the second, and that gain is counted. One that runs out of steps may have up to 50 meV left. The size correction (after Kumagai and Oba) uses a static permittivity of 13.0 to 13.7 by axis.", "The remaining notes are on the crystal's structure and ground state.", "r²SCAN+rVV10 puts Cu's and Ag's filled d levels too high, so such a compound's gap is typically 0.6 to 1.1 eV too narrow, and can close.", "With spin–orbit coupling a gap in r²SCAN+rVV10 is usually too narrow, so it needn't be nearer the real one than the gap without."], "caution": "Some of these results are doubtful; see the notes after them.", "structure": {"cell": {"a": 5.998, "c": 11.964}, "sites": [["Cu", "4a", 0, 0, 0], ["Ga", "4b", 0, 0, 0.5], ["Te", "8d", 0.2383, 0.25, 0.125]], "relaxed_in": "r²SCAN+rVV10", "starting_structure": "a calculated one from the Materials Project"}, "values": {"host_band_gap_eV": 1.39, "stable_charges": [1, 0, -1], "transition_levels": [{"charges": "+1/0", "above_valence_band_eV": 0.25, "below_conduction_band_eV": 1.15}, {"charges": "0/-1", "above_valence_band_eV": null, "below_conduction_band_eV": null}], "formation_energy_with_fermi_level_at_valence_band_top_eV": {"+2": 2.76, "+1": 2.52, "0": 2.77, "-1": null, "-2": 5.3}, "formation_energy_with_fermi_level_in_mid_gap_eV": 2.77, "growth_for_these_energies": {"favours_the_defect": "most", "chemical_potentials_from_elements_at_0_K_eV": {"Te": 0.0}, "in_equilibrium_with": ["elemental Te"]}, "opposite_growth": {"chemical_potentials_from_elements_at_0_K_eV": {"Te": -0.43}, "in_equilibrium_with": ["solid Cu₃Ga from the Materials Project", "solid GaTe from the Materials Project"], "adds_to_formation_energy_eV": 0.43}, "unpaired_electrons": {"+1": 1, "0": 0, "-1": 1}}, "ground_state": {"method": "r²SCAN+rVV10", "program": "our DFT code", "energy_above_hull_meV_per_atom": 0, "magnetic_order": "none"}, "notes_on_the_results": {"notes": ["Aligned by the mean electrostatic potential, HSE06's valence-band top lies 0.40 eV below r²SCAN+rVV10's, and its conduction-band bottom 0.21 eV above r²SCAN+rVV10's, whose gap is 0.78 eV with the supercell's settings. These values leave out spin–orbit coupling, which narrows the ground state's gap by 0.19 eV. Unless it is said below, a deep level stays put while those edges move, so its depth changes by that edge's shift.", "At a charge of −1, with one unpaired electron and 50% of the atoms' spin on one Ga, one Cu and one Te, it has 1 Ga at 2.57 Å and 2 Te at 2.83 to 2.93 Å, and one Ga atom has moved 1.4 Å away from it. At a charge of 0, it has 1 Ga at 2.48 Å, 1 Te at 2.73 Å and 1 Cu at 2.90 Å, and one Te atom has moved 1.0 Å away from it. At a charge of +1, with one unpaired electron and 58% of the atoms' spin on one Cu and three Te, it has 1 Ga at 2.52 Å, 1 Cu at 2.70 Å and 1 Te at 2.72 Å, and one Te atom has moved 1.1 Å away from it.", "At a charge of −2 it or the atoms near it can rearrange, but the best such structure that was found misses being stable by 0.17 eV where it comes nearest: it has 1 Cu at 2.52 Å, 2 Ga at 2.59 to 2.63 Å and 1 Te at 2.95 Å, and 2 Te atoms have moved 0.8 to 1.1 Å away from it.", "At a charge of −1 the defect can capture a hole from the valence-band top, which frees 0.97 eV. Its luminescence isn't settled, since its level (0/−1) turns on whether one of its orbitals moves with a band edge, which is in doubt, so these numbers are only for information. The atoms then move, by 18.1 amu^½ Å in mass-weighted distance, and give 0.35 eV to phonons, so the emission peaks at 0.62 eV. By the forces that set off that motion, the phonons' mean energy is 7 meV, and so the Huang–Rhys factor is 48. That makes the band 0.12 eV wide at half its height in the cold, and 0.32 eV at 300 K. The two states' parabolas cross 0.27 eV up, which is the classical barrier to capture without light. Any error in HSE06's gap passes into these energies.", "These numbers aren't settled, and are only for information. With the Fermi level at the valence-band top, the formation energy came out at 3.73 eV at a charge of −1. Counted from the valence-band top, the runs put the level (0/−1) at 0.97 eV.", "The energy at a charge of −1 and the levels beside it aren't settled, since they turn on whether one of its orbitals shifts with a band edge from r²SCAN to HSE06. At a charge of +2, where it isn't stable, the last carriers may be the band's own, which only so small a cell holds near the defect. The level (+1/0) lies inside r²SCAN's own valence band, and would leave the gap if it moved with that edge to HSE06's. Each charge's spin was chosen in PBEsol, at a k-point that splits degenerate levels, so a higher one may be the true one. Only its likeliest places were calculated, so a lower one may have been missed. Only the nearest neighbours are listed, so longer bonds may be left out.", "The remaining notes are on the crystal's structure and ground state.", "Learned potentials relaxed some other structures of this formula and put them higher, and DFT didn't calculate them, so one may still be lower."]}, "run_times": {"this_property": ["Our DFT code, r²SCAN single point, 2 runs (8 atoms): 7 s (75 k-points) and 12 s (200 k-points) on 4 vCPUs (AMD EPYC).", "Our DFT code, r²SCAN single point with band energies, 3 runs (8 atoms): from 9 s (147 k-points, bands at 3 k-points) to 21 s (147 k-points, bands at 70 k-points) on 4 vCPUs (AMD EPYC), summing to 39 s.", "Our DFT code, HSE06 single point with band energies (8 atoms, 75 k-points, bands at 2 k-points): 49 s on 16 vCPUs (AMD EPYC).", "Our DFT code, r²SCAN DFPT Γ-point phonons, permittivity and Born charges with their ground state (8 atoms, 147 k-points, further k-points of its own for the field's response): 54 s on 16 vCPUs (AMD EPYC).", "pydefect, finite-size charge corrections, 18 runs: 2 to 3 s each on 4 vCPUs, summing to 45 s.", "Its runs, timed or not, include those on the perfect crystal, and any on an element, but not those behind its hull of competing phases."]}}